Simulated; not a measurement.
{"formula": "K3OI", "space_group": "Pm-3m", "property": "point defect", "of": {"defect": "O vacancy"}, "method": {"name": "r²SCAN+rVV10 supercell at one k-point, searched from several starting structures in PBEsol, relaxed in VASP, given its energies by single points in our DFT code, corrected for its size, and set against HSE06's band edges", "program": "VASP 6.6.1 for the supercells' structures, with our DFT code for their energies, our DFT code for the band edges and the permittivity, and pydefect 0.10.1 for the correction", "known_error": "Seven anion vacancies' levels were 0.6 eV from measured ones on average; formation energies were 0.5 eV off for Schottky and Frenkel pairs, nearly all in halides, and a like calculation of neutral oxygen vacancies was 0.8 eV off. All those tests but the oxygen vacancies' had VASP's energies for the supercells, and not our DFT code's. The cells weren't relaxed again in our DFT code, which would usually change the energies only slightly. A capture's relaxation and emission peak are more sensitive to that."}, "notes": ["Charges from +2 to 0 were calculated, in a supercell of 50 atoms whose images lie 11.7 Å apart. There, at one mean-value k-point, away from Γ, VASP relaxed five defect structures with PBEsol, and then, with r²SCAN+rVV10, the best at each charge that the defect held. A relaxation stops, often at its first step in the second functional, once it is predicted to gain under 4 meV more in the first or 8 meV in the second, and that gain is counted. One that runs out of steps may have up to 50 meV left. The size correction (after Kumagai and Oba) uses a static permittivity of 7.8.", "The remaining notes are on the crystal's structure and ground state.", "The gap in r²SCAN+rVV10 is typically 20 to 30% too narrow, by our tests."], "caution": "Some of these results are doubtful; see the notes after them.", "values": {"host_band_gap_eV": 2.37, "stable_charges": [2, 1, 0], "further_charges_may_be_stable": true, "transition_levels": [{"charges": "+2/+1", "above_valence_band_eV": 0.69, "below_conduction_band_eV": 1.68}, {"charges": "+1/0", "above_valence_band_eV": 2.16, "below_conduction_band_eV": 0.21}], "formation_energy_with_fermi_level_at_valence_band_top_eV": {"+2": -1.71, "+1": -1.01, "0": 1.14}, "formation_energy_with_fermi_level_in_mid_gap_eV": 0.17, "growth_for_these_energies": {"favours_the_defect": "most", "chemical_potentials_from_elements_at_0_K_eV": {"O": -3.72}, "in_equilibrium_with": ["elemental K", "solid K₁₀O₃I₄ from Alexandria"]}, "opposite_growth": {"chemical_potentials_from_elements_at_0_K_eV": {"O": -1.55}, "in_equilibrium_with": ["solid K₁₀O₃I₄ from Alexandria", "solid K₅IO₆ (structure by analogy)"], "adds_to_formation_energy_eV": 2.17}, "unpaired_electrons": {"+2": 0, "+1": 1, "0": 0}, "capture_of_a_carrier": {"charge_before": 2, "captures": "electron", "zero_phonon_line_eV": 1.68, "relaxation_energy_eV": 0.49, "mean_phonon_energy_meV": 31, "huang_rhys_factor": null, "classical_barrier_to_nonradiative_capture_eV": null, "emission_peak_if_radiative_eV": 1.2, "emission_width_at_300_K_eV": 0.4}}, "structure": {"cell": {"a": 5.25}, "sites": [["K", "3c", 0, 0.5, 0.5], ["O", "1b", 0.5, 0.5, 0.5], ["I", "1a", 0, 0, 0]], "relaxed_in": "r²SCAN+rVV10", "starting_structure": "a measured one from the Crystallography Open Database"}, "ground_state": {"method": "r²SCAN+rVV10", "program": "our DFT code", "energy_above_hull_meV_per_atom": 0, "magnetic_order": "none"}, "notes_on_the_results": {"notes": ["Aligned by the mean electrostatic potential, HSE06's valence-band top lies 0.67 eV below r²SCAN+rVV10's, and its conduction-band bottom 0.18 eV above r²SCAN+rVV10's, whose gap is 1.51 eV with the supercell's settings. These values leave out spin–orbit coupling, which hardly changes the ground state's gap. Unless it is said below, a deep level stays put while those edges move, so its depth changes by that edge's shift.", "The formation energies and levels are from single points in our DFT code with r²SCAN+rVV10, at the same k-point, on the structures that VASP relaxed: the perfect cell's and the defect's at charges of +2, +1 and 0. The elements' energies are our DFT code's too, as the chemical potentials are. The structures, the spins, the orbitals that decide which states count and the relaxation that follows a capture are VASP's. So are r²SCAN's own gap and band edges above.", "At a charge of +2, its 6 nearest K (at first 2.62 Å away) move about 0.2 Å outwards. At a charge of +1, with one unpaired electron and 82% of the atoms' spin on six K, its 6 nearest K (at first 2.62 Å away) move about 0.15 Å outwards. At a charge of 0, its 6 nearest K (at first 2.62 Å away) move about 0.15 Å outwards.", "At a charge of +2 the defect can capture an electron from the conduction-band bottom, which frees 1.68 eV. The atoms then move, by 2.9 amu^½ Å in mass-weighted distance, and give 0.49 eV to phonons, so the emission peaks at 1.20 eV. Of that relaxation, 0.37 eV is the correction for the cell's size, mostly for the ions' polarisation beyond it. The motion and its forces are only those within the cell. By the forces that set off that motion, the phonons' mean energy is 31 meV. That makes the band 0.29 eV wide at half its height in the cold, and 0.40 eV at 300 K. The classical barrier to capture and the Huang–Rhys factor are too sensitive to the small forces that were left on the initial structure to be given. Any error in HSE06's gap passes into these energies. Stiff modes rule the phonons' mean energy, so a Huang–Rhys factor made from it would be a lower bound. In our tests in GaN, this method's emission peaks were 0.15 to 0.9 eV too low.", "No run was made at a negative charge, since the search stops where PBEsol shows no level of the defect's own for more electrons, so such a state isn't ruled out.", "I₂ and O₂ are taken as no richer than at 1000 K and 1 bar, and all else is at 0 K. With the Fermi level less than 1.01 eV above the valence-band top its energy is below zero, so it would form until it had pushed the Fermi level back.", "The remaining notes are on the crystal's structure and ground state.", "Learned potentials relaxed some other structures of this formula and put them higher, and DFT didn't calculate them, so one may still be lower."]}, "run_times": {"this_property": ["Our DFT code, r²SCAN single point, 2 runs (5 atoms): 5 s (54 k-points) and 5 s (256 k-points) on 4 vCPUs (AMD EPYC).", "Our DFT code, r²SCAN single point with band energies, 2 runs (5 atoms, 54 k-points): 5 s (bands at 2 k-points) and 7 s (bands at 36 k-points) on 4 vCPUs (AMD EPYC).", "Our DFT code, HSE06 single point (5 atoms, 54 k-points): 9 s on 16 vCPUs (AMD EPYC).", "Our DFT code, r²SCAN single point with band energies (5 atoms, 128 k-points, bands at 4 k-points): 6 s on 4 vCPUs (AMD EPYC).", "Our DFT code, r²SCAN DFPT Γ-point phonons, permittivity and Born charges with their ground state (5 atoms, 5×5×5 k-mesh, further k-points of its own for the field's response): 32 s on 4 vCPUs (AMD EPYC).", "pydefect, finite-size charge corrections, 7 runs: 2 to 4 s each on 4 vCPUs (AMD EPYC), summing to 19 s.", "Our DFT code, r²SCAN+rVV10 single point, 4 runs (1 k-point): from 8 s (50 atoms) to 79 s (49 atoms, spin-polarised, charged cell) on 4 vCPUs (Intel Xeon), summing to 2.5 min.", "Our DFT code, r²SCAN+rVV10 single point with band energies (5 atoms, 128 k-points, bands at 4 k-points): 5 s on 4 vCPUs (Intel Xeon).", "Its runs, timed or not, include those on the perfect crystal, and any on an element, but not those behind its hull of competing phases."]}}